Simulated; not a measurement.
{"formula": "CaTa2O3(PO4)2", "space_group": "C2/c", "property": "band gap under pressure", "method": {"name": "r²SCAN, from cells of slightly less and more volume with the shape and atoms relaxed, at 0 K", "program": "dft", "known_error": "In our tests of r²SCAN on nine mostly stiff crystals without moments, the gap's dE/d ln V was on average 1.0 eV from the measured one and its dE/dP 7 meV per GPa, though a soft crystal's error per GPa can be many times that."}, "notes": ["The slopes leave out spin–orbit coupling, which can change them.", "The remaining notes are on the crystal's structure and ground state.", "In a wide-gap oxide of Ti, V, Nb, Ta, Mo or W, the gap in r²SCAN is typically 0 to 15% below the measured edge of absorption, by our tests."], "values": {"gap_slope_with_pressure_meV_per_GPa": 49.9, "gap_slope_with_log_volume_eV": -4.64, "least_direct_gap_slope_with_log_volume_eV": -4.53, "hydrostatic_bulk_modulus_GPa": 93.1}, "structure": {"cell": {"a": 14.969, "b": 10.793, "c": 5.225, "beta": 93.75}, "sites": [["Ca", "4e", 0, 0.1057, 0.25], ["Ta", "8f", 0.1245, 0.3795, 0.2329], ["P", "8f", 0.1482, 0.1671, 0.7431], ["O", "4e", 0, 0.3319, 0.25], ["O", "8f", 0.0841, 0.0689, 0.6352], ["O", "8f", 0.1117, 0.4756, 0.9268], ["O", "8f", 0.1199, 0.2154, 0.0045], ["O", "8f", 0.1502, 0.2743, 0.5491], ["O", "8f", 0.244, 0.1149, 0.7868]], "relaxed_in": "r²SCAN", "starting_structure": "a guess, made by putting other elements into another crystal's structure, and relaxing or resizing it with learned potentials"}, "ground_state": {"method": "r²SCAN", "program": "dft", "energy_above_hull_meV_per_atom": 0, "band_gap_eV": 3.92, "band_gap_with_spin_orbit_eV": 3.84, "magnetic_order": "none"}, "notes_on_the_results": {"notes": ["With 2% less and more volume (steps of 0.02 in ln V), and the shape and atoms relaxed, the pressure changes by +1.90 and −1.83 GPa, which is a bulk modulus of 93.1 GPa. Each 1% of volume changes a by 0.16%, b by 0.49% and c by 0.34%, and the angles too.", "The r²SCAN gap changes by +92 meV when squeezed and by −93 meV when stretched, so dE/d ln V is −4.64 eV and dE/dP is 49.9 meV per GPa.", "The least direct gap changes by +87 meV when squeezed and by −94 meV when stretched, so its dE/d ln V is −4.53 eV and its dE/dP is 48.6 meV per GPa."]}, "run_times": {"this_property": ["r²SCAN relaxation in a fixed cell, 7 runs (32 atoms, 96 k-points): from 27 s (5 steps) to 52 s (7 steps) on 16 vCPUs (AMD EPYC), summing to 4.5 min.", "r²SCAN single point with band energies, 3 runs (32 atoms, 30 k-points, bands at 33 k-points): 10 to 15 s each on 16 vCPUs (AMD EPYC), summing to 37 s.", "Together these used 82 vCPU-minutes."]}}